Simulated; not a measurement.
{"formula": "Ag5F2", "space_group": "C2/m", "property": "plasma frequency and Fermi velocity", "method": {"name": "r²SCAN", "program": "The DFT code and BoltzTraP2 26.3.1", "known_error": "In our tests on 28 metals, its plasma frequencies missed the measured ones by 13% in the median and were mostly too high, most of all in the magnets Fe and FeSn, at 1.7 and 2.6 times the measured."}, "notes": ["BoltzTraP2 interpolated the bands from 551 irreducible k-points. The sums over the Fermi surface are at 300 K, without spin–orbit coupling. The plasma frequency is Drude's, unscreened. All electrons are taken to have one mean free path λ, which isn't calculated. Correlations that make electrons heavier are left out."], "values": {"plasma_frequency_eV": 4.56, "rms_fermi_velocity_1e5_m_per_s": 8.8, "resistivity_times_mean_free_path_1e-16_ohm_m2": 21.9, "lowest_plasma_frequency_eV": 2.38, "highest_plasma_frequency_eV": 6.34, "resistivity_times_mean_free_path_along_best_axis_1e-16_ohm_m2": 11.8, "resistivity_times_mean_free_path_along_worst_axis_1e-16_ohm_m2": 63.4}, "structure": {"cell": {"a": 9.884, "b": 2.94, "c": 8.477, "beta": 117.27}, "sites": [["Ag", "2a", 0, 0, 0], ["Ag", "4i", 0.2078, 0, 0.8454], ["Ag", "4i", 0.4294, 0, 0.6828], ["F", "4i", 0.1576, 0, 0.5594]], "relaxed_in": "r²SCAN", "starting_structure": "a calculated one from the Alexandria database"}, "ground_state": {"method": "r²SCAN", "program": "dft", "energy_above_hull_meV_per_atom": 51, "magnetic_order": "none"}, "notes_on_the_results": {"notes": ["The plasma frequency is 6.34 eV along b, 4.05 along a and 2.38 normal to the ab plane, with a root mean square of 4.56. On their own k-mesh, these sums have 0.16 states per eV and atom at the Fermi level.", "The resistivity times λ is 11.8 × 10⁻¹⁶ Ω m² along b, 27.5 along a and 63.4 normal to the ab plane, with a harmonic mean of 21.9."]}, "run_times": {"this_property": ["r²SCAN single point with band energies, 3 runs (7 atoms, 432 k-points): from 6 s (bands at 198 k-points) to 13 s (bands at 551 k-points) on 16 vCPUs (AMD EPYC), summing to 30 s.", "BoltzTraP2, band interpolation and Boltzmann transport, 2 runs (7 atoms, 3 bands): 7 s (198 irreducible k-points) and 8 s (551 irreducible k-points) on 4 vCPUs (AMD EPYC).", "Together these used 9.0 vCPU-minutes."]}}